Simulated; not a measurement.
{"material": "amorphous Si₃N₄", "defect": "Zr in place of Si", "method": "These results are calculated by density functional theory, in the hybrid HSE06 unless a key names another functional. The film is modelled by 6 periodic cells, with no surface, which were chosen from 32 for a low energy, a wide gap and few dangling bonds. First learned NEP potentials quenched them from the melt at about 20 K/ps and a chosen density, with springs against gas molecules, and the learned PET-MAD-S 1.6 annealed those. r²SCAN then aged each by keeping whichever of over 100 local disturbances lowered it, and r²SCAN+rVV10 relaxed it to zero stress. Plain r²SCAN then relaxed its atoms once more. Each site is a random Si atom of a cell. The film only relaxes about the defect, and isn't melted or annealed with it, so an impurity that was there during growth may be bonded otherwise. Our plane-wave PAW DFT code relaxed each charge at fixed volume and spin, first in r²SCAN (500 eV) from distorted starts and from the neighbouring charges' structures, and then in HSE06 (450 eV) from the best of those, at Γ. Spin–orbit coupling and zero-point motion are left out. Charged cells have Kumagai and Oba's correction, and vertical levels that of Gake et al., both in our own code, with the film's dielectric constants from perturbation theory in r²SCAN, at Γ in one to three of its cells.", "known_error": "In our tests, mostly on vacancies, H and main-group guests in oxides and nitrides, a site's thermodynamic level in HSE06 moved by 0.05 eV in VASP at the same structures (root mean square), by 0.2 in a cell four times as large, and by 0.2 with 60% more starts, which moved a mean of six sites by 0.1. Most hardly moved, and a few by 1 eV or more. Those starts moved HSE06's vertical levels by 0.4 eV, and formation energies in both HSE06 and r²SCAN by 0.2, apart from two sites in Si₃N₄. Where we compared them, HSE06's gaps of such cells lay from about 1.5 eV under measured ones (SiO₂ and AlN) to about 1 over (Nb₂O₅), so whether a level near an edge is in a real film's gap isn't settled.", "check_against_measurements": "We found no measured level of an identified defect in an amorphous nitride. In HSE06, eleven vertical levels in amorphous oxides were 0.9 eV from measured absorption, photoemission and detrapping energies (root mean square), which misses our bar of 0.6, though an absorption also has the attraction that these leave out. The error in a change was 1.2 eV, against 2.1 for predicting none. HSE06's thermodynamic levels in two silicate glasses failed against redox potentials in melts: under 80% of pairs were in order, and changes were worse than predicting none. A melt compensates each charge and these cells don't, and the errors follow the defect's charge, by about 1 eV for each unit.", "definitions": "A level is the Fermi level at which two relaxed charges are equal in energy, whatever barrier lies between them. A vertical level keeps the atoms of its first charge, and has no attraction between electron and hole. Each method's edges are its own highest filled and lowest empty levels of the same cell with nothing added. They can be tail states, and they and the film's own traps can lie on the miscoordinated atoms that a fast quench leaves. U is the level at which a charge gains an electron less that at which it loses one. It is given only at sites where every carrier is on or beside the defect, and the spin on the Zr changes in both steps with no bond between anions made or broken, so its mean needn't be the difference of the mean levels. A carrier counts as spread if under about half of it lies in a sphere of 15 atoms' volume. So small a cell can't hold a shallow, hydrogen-like state. A state with no unpaired electron is spin-restricted. Each method has its own state of each charge, which is the lowest that it found, except that one with a spread carrier has to be 0.7 eV lower to count, and one with a carrier trapped elsewhere 0.5 eV. Charges that weren't tried can be lower, as the film itself can trap further carriers. A bond is any contact within 0.45 Å of the covalent radii's sum that no third atom bridges at over 80°. Formation energies have the Fermi level at the method's own valence edge, and exchange atoms with ω-Zr and Si. They leave out what the glass itself gained, where undoing the defect shows a gain. If the Zr held all the change, its formal valence would be the charge plus 4. An atom's spin or share is that in its Voronoi cell.", "charges_tried": ["+1", "0", "−1"], "site": "4 of 6", "place_angstrom": [6.51, 9.3, 3.63], "bonds_of_the_Si_that_was_there_in_r2scan": "N at 1.67, N at 1.74, N at 1.76, N at 1.79 Å", "the_host_cells_atoms_by_number_of_bonds_in_r2scan": {"N": {"2": 3, "3": 56, "4": 5}, "Si": {"4": 46, "5": 2}}, "structure_before_relaxing_made_from_the_r2scan_host": {"lattice_angstrom": [[10.895, -0.11, -0.23], [-0.111, 10.593, 0.037], [-0.231, 0.037, 10.568]], "positions_angstrom": {"N1": [8.18, 4.23, 0.93], "N2": [6.52, 0.1, 9.46], "N3": [7.82, 9.2, 4.79], "N4": [3.16, 2.53, 0.58], "N5": [0.16, 4.86, 8.09], "N6": [5.73, 0.32, 6.84], "N7": [5.23, 3.56, 2.25], "N8": [5.9, 0.13, 4.06], "N9": [1.57, 10.33, 7.78], "N10": [7.11, 6.58, 0.59], "N11": [5.29, 4.15, 7.15], "N12": [2.09, 9.65, 10.44], "N13": [7.27, 9.54, 2.02], "N14": [4.32, 7.58, 6.56], "N15": [3.23, 3.65, 5.17], "N16": [2.48, 4.24, 2.72], "N17": [7.47, 2.34, 8.16], "N18": [1.25, 0.19, 2.22], "N19": [9.86, 2.35, 6.88], "N20": [9.54, 6.27, 9.98], "N21": [8.59, 1.46, 0.4], "N22": [4.88, 6.47, 9.06], "N23": [1.02, 7.09, 6.51], "N24": [9.58, 3.28, 4.01], "N25": [4.81, 5.26, 4.49], "N26": [6.9, 1.74, 2.34], "N27": [1.92, 1.7, 6.45], "N28": [6.91, 8.38, 7.76], "N29": [8.71, 10.39, 7.96], "N30": [4.51, 9.2, 8.72], "N31": [4.66, 8.19, 0.63], "N32": [4.71, 6.1, 1.79], "N33": [8.92, 7.16, 2.11], "N34": [7.29, 5.13, 8.63], "N35": [2.18, 9.92, 4.8], "N36": [9.76, 3.53, 9.56], "N37": [10.87, 2.75, 1.55], "N38": [7.17, 5.26, 3.31], "N39": [8.37, 8.78, 10.25], "N40": [5.85, 2.62, 10.38], "N41": [7.79, 4.11, 5.99], "N42": [1.22, 1.8, 4.05], "N43": [1.27, 2.48, 8.97], "N44": [5.33, 8.03, 3.6], "N45": [9.33, 7.93, 6.5], "N46": [3.6, 4.05, 9.38], "N47": [-0.28, 8.82, 8.97], "N48": [2.66, 8.55, 2.48], "N49": [1.31, 4.8, 0.21], "N50": [10.42, 10.21, 5.78], "N51": [2.99, 6.85, 4.39], "N52": [9.47, 0.51, 3.03], "N53": [5.72, 2.46, 4.88], "N54": [2.82, 5.52, 7.28], "N55": [0.02, 5.5, 2.73], "N56": [2.38, 7.81, 8.79], "N57": [3.78, 1.49, 3.0], "N58": [8.13, 1.24, 5.53], "N59": [3.88, 1.31, 8.79], "N60": [9.49, 5.95, 4.81], "N61": [0.95, 4.51, 5.32], "N62": [0.29, 7.95, 4.06], "N63": [0.25, 8.2, 1.18], "N64": [6.75, 6.78, 5.57], "Si65": [7.53, 9.54, 8.91], "Si66": [2.08, 3.61, 10.06], "Si67": [6.29, 0.96, 5.51], "Si68": [5.5, 5.11, 2.94], "Si69": [5.27, 7.87, 7.98], "Si70": [10.62, 7.15, 2.35], "Si71": [8.03, 5.71, 1.96], "Si72": [4.94, 7.01, 5.02], "Si73": [5.34, 6.65, 0.23], "Si74": [1.35, 0.1, 6.06], "Si75": [7.65, 8.09, 6.18], "Si76": [7.79, 5.53, 4.99], "Si77": [4.2, 5.05, 8.19], "Si78": [5.13, 0.16, 8.33], "Si79": [10.46, 7.28, 5.35], "Si80": [6.63, 3.06, 1.33], "Si81": [-0.21, 3.17, 8.38], "Si82": [4.85, 3.74, 5.55], "Si83": [8.1, 0.59, 1.91], "Si84": [1.75, 2.88, 5.28], "Si85": [2.38, 0.58, 3.5], "Si86": [2.02, 8.28, 4.08], "Si87": [7.11, 1.65, 9.69], "Si88": [3.44, 8.7, 9.91], "Si89": [10.62, 5.05, 9.49], "Si90": [6.99, 3.97, 7.55], "Si91": [8.9, 2.9, 5.45], "Si92": [9.89, 9.35, 7.28], "Si93": [9.53, 2.9, 0.5], "Si94": [7.93, 5.56, 10.0], "Si95": [7.91, 8.21, 1.15], "Si96": [9.12, -0.08, 4.68], "Si97": [0.98, 4.37, 1.87], "Si98": [1.35, 9.15, 8.96], "Si99": [4.19, 7.75, 2.26], "Si100": [2.68, 7.22, 7.19], "Si101": [3.54, 2.98, 2.14], "Si102": [11.0, 1.32, 2.58], "Si103": [2.93, 5.1, 4.26], "Si104": [5.48, 1.63, 3.37], "Si105": [1.56, 9.36, 1.39], "Si106": [1.18, 5.39, 6.84], "Si107": [2.27, 1.35, 8.1], "Si108": [10.42, 4.69, 4.07], "Si109": [8.53, 1.32, 7.27], "Si110": [9.9, 7.98, 10.1], "Si111": [4.21, 2.55, 9.93], "Zr112": [6.51, 9.3, 3.63]}}, "gap_in_hse06_ev": 4.14, "gap_in_r2scan_ev": 3.26, "levels": [{"charges": "+1/0", "above_valence_edge_in_hse06_ev": 0.45, "below_conduction_edge_in_hse06_ev": 3.69, "above_valence_edge_in_r2scan_ev": -0.08, "notes_on_hse06": ["Here a carrier lies mainly on the film's atoms beyond the defect's first neighbours at charge +1, in a trap that the film has anyway or that the defect made."]}, {"charges": "0/−1", "above_valence_edge_in_hse06_ev": 3.13, "below_conduction_edge_in_hse06_ev": 1.01, "above_valence_edge_in_r2scan_ev": 2.45}], "states_in_hse06": [{"charge": "+1", "unpaired_electrons": 1, "carriers": "some trapped elsewhere in the film", "lowest_of_the_charges_tried_at_fermi_levels": "below 0.45 eV", "formation_energy_in_r2scan_ev": 0.3, "correction_included_in_hse06_ev": 0.38, "bonds_of_the_added_Zr": "N at 2.00, N at 2.01, N at 2.01, N at 2.09, N at 2.59 Å", "atoms_with_most_spin": [{"atom": "N6", "spin": 0.75, "from_the_added_atom_angstrom": 4.0, "bonds": "Si at 1.65, Si at 1.69 Å"}, {"atom": "N17", "spin": 0.11, "from_the_added_atom_angstrom": 6.0, "bonds": "Si at 1.73, Si at 1.74, Si at 1.83 Å"}], "unpaired_electrons_tried_in_either_method": [1], "starts": {"HSE06": 3, "r²SCAN": 14}, "largest_force_ev_per_angstrom": 0.05, "relaxed_positions_of_atoms_that_moved_over_0.15_angstrom": {"N3": [8.02, 9.39, 5.09], "N6": [5.87, 0.44, 6.93], "N13": [7.41, 9.57, 1.85], "N32": [4.65, 6.02, 1.67], "N44": [4.95, 7.86, 3.55], "N48": [2.54, 8.43, 2.43], "N51": [2.79, 6.75, 4.47], "N64": [6.84, 6.99, 5.37], "Si67": [6.41, 1.05, 5.48], "Si72": [4.52, 6.97, 4.94], "Si96": [9.23, 0.04, 4.74], "Si99": [4.05, 7.64, 2.14], "Si103": [2.76, 5.02, 4.3], "Zr112": [6.63, 8.96, 3.7]}}, {"charge": "0", "unpaired_electrons": 0, "lowest_of_the_charges_tried_at_fermi_levels": "above 0.45 eV and below 3.13 eV", "formation_energy_in_r2scan_ev": 0.22, "bonds_of_the_added_Zr": "N at 1.96, N at 2.01, N at 2.01, N at 2.09, N at 2.64 Å", "unpaired_electrons_tried_in_either_method": [0], "starts": {"HSE06": 1, "r²SCAN": 10}, "largest_force_ev_per_angstrom": 0.015, "relaxed_positions_of_atoms_that_moved_over_0.15_angstrom": {"N3": [8.02, 9.37, 5.08], "N13": [7.42, 9.57, 1.84], "N32": [4.65, 6.01, 1.68], "N44": [4.96, 7.85, 3.56], "N48": [2.53, 8.42, 2.43], "N51": [2.8, 6.75, 4.48], "N64": [6.82, 6.97, 5.39], "Si72": [4.56, 6.96, 4.96], "Si96": [9.2, 0.04, 4.75], "Si99": [4.04, 7.63, 2.16], "Si103": [2.78, 5.01, 4.31], "Zr112": [6.63, 8.97, 3.68]}}, {"charge": "−1", "unpaired_electrons": 1, "carriers": "on or beside the defect", "lowest_of_the_charges_tried_at_fermi_levels": "above 3.13 eV", "formation_energy_in_r2scan_ev": 2.67, "correction_included_in_hse06_ev": 0.02, "bonds_of_the_added_Zr": "N at 2.03, N at 2.03, N at 2.04, N at 2.15, N at 2.61 Å", "atoms_with_most_spin": [{"atom": "Si95", "spin": 0.37, "from_the_added_atom_angstrom": 2.8, "bonds": "N at 1.66, N at 1.77, N at 1.85, N at 1.99 Å"}, {"atom": "Zr112", "spin": 0.2}], "other_minima": [{"uncorrected_energy_over_this_in_hse06_ev": -0.48, "unpaired_electrons": 1, "carriers": "some trapped elsewhere in the film"}], "unpaired_electrons_tried_in_either_method": [1], "starts": {"HSE06": 2, "r²SCAN": 10}, "largest_force_ev_per_angstrom": 0.024, "relaxed_positions_of_atoms_that_moved_over_0.15_angstrom": {"N1": [8.18, 3.97, 1.18], "N3": [8.06, 9.33, 5.0], "N10": [7.05, 6.39, 0.43], "N13": [7.65, 9.62, 1.81], "N20": [9.64, 6.36, 9.85], "N32": [4.61, 6.01, 1.68], "N33": [8.9, 7.0, 1.94], "N34": [7.46, 5.33, 8.46], "N39": [8.15, 8.35, 9.99], "N44": [4.9, 7.89, 3.57], "N47": [-0.3, 9.02, 9.03], "N48": [2.51, 8.41, 2.42], "N51": [2.76, 6.74, 4.46], "N63": [0.13, 8.3, 1.2], "N64": [6.83, 6.96, 5.34], "Si71": [7.96, 5.56, 1.78], "Si72": [4.51, 6.97, 4.93], "Si94": [7.92, 6.38, 9.54], "Si95": [7.76, 8.1, 1.15], "Si96": [9.21, 0.04, 4.74], "Si99": [4.04, 7.63, 2.14], "Si103": [2.79, 5.0, 4.3], "Zr112": [6.68, 8.87, 3.57]}}]}